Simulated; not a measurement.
{"formula": "C18H12Br2O2", "space_group": "P2_1", "property": "orbital make-up of the electronic states", "method": {"name": "r²SCAN+rVV10, with Löwdin's projections of the states", "program": "our DFT code", "known_error": "In our tests on 61 crystals, our DFT code and VASP agreed within 0.05 eV on a centre and 1 point on a share nine times in ten, but another choice of orbitals often changes a share by 10 to 60% of itself, and typically moves a centre by 0.1 eV, or by 0.3 for an early metal's d and 0.7 for a metal's p."}, "notes": ["Our DFT code projects the states on free atoms' orbitals, made orthogonal by Löwdin's method, and our own script averages over energy, so counts and shares are approximate.", "A shell's centre is the mean energy of the middle 80% of its filled states, over all its element's atoms, and its marks are the means around their 10% and 90% points. Its count includes its share of the bonds, so a formally empty shell has one too.", "What a shell has below the lowest energy that is counted, as in the 2s bands of N, O and F, is left out, so its count can be short.", "Energies are from the valence-band top, and states are counted down to −12 eV. A shell may have gaps between its marks, so its centre is a mean and needn't be a level. Weight in a distant band can pull a mark far out, and the centre too.", "The shares of the highest filled and the lowest empty state are means over any states that are degenerate with them. Those within 0.3 eV can differ, since a flatter band nearby can outweigh that state.", "The rest of the states lies in shells that aren't named, such as most elements' outer s, or in no orbital, as between the atoms.", "These states are calculated without spin–orbit coupling, which would split Br 4p.", "The remaining notes are on the crystal's structure and ground state.", "In a crystal of molecules, the gap in r²SCAN+rVV10 was typically 35 to 45% narrower than by G₀W₀ in our tests."], "caution": "The crystal's structure or ground state is in some doubt; see the notes after the results.", "values": {"filled_shells": {"C 2p": {"electrons_per_atom": 2.7, "centre_eV": -5.49, "lower_mark_eV": -9.8, "upper_mark_eV": -1.6}, "H 1s": {"electrons_per_atom": 0.7, "centre_eV": -5.97, "lower_mark_eV": -9.7, "upper_mark_eV": -3.2}, "O 2p": {"electrons_per_atom": 4.2, "centre_eV": -4.71, "lower_mark_eV": -8.5, "upper_mark_eV": -1.5}, "Br 4p": {"electrons_per_atom": 5.0, "centre_eV": -3.2, "lower_mark_eV": -6.3, "upper_mark_eV": -1.7}}, "shares_within_0.3_eV_of_the_valence_band_top_percent": {"C 2p": 85, "O 2p": 10, "Br 4p": 2, "H 1s": 1, "the rest": 2}, "shares_within_0.3_eV_of_the_conduction_band_bottom_percent": {"C 2p": 92, "Br 4p": 3, "O 2p": 1, "the rest": 4}, "shares_of_the_highest_filled_state_percent": {"C 2p": 83, "O 2p": 12, "Br 4p": 2, "H 1s": 1, "the rest": 2}, "shares_of_the_lowest_empty_state_percent": {"C 2p": 93, "Br 4p": 2, "O 2p": 1, "the rest": 4}}, "structure": {"cell": {"a": 4.217, "b": 17.732, "c": 9.574, "beta": 92.48}, "sites": [["C", "2a", 0.0149, 0, 0.0789], ["C", "2a", 0.0214, 0.8683, 0.5668], ["C", "2a", 0.039, 0.101, 0.2533], ["C", "2a", 0.0482, 0.2032, 0.4276], ["C", "2a", 0.0755, 0.7287, 0.3405], ["C", "2a", 0.1357, 0.0277, 0.2118], ["C", "2a", 0.1505, 0.1302, 0.3849], ["C", "2a", 0.1495, 0.7459, 0.6575], ["C", "2a", 0.1706, 0.6444, 0.8335], ["C", "2a", 0.1757, 0.5433, 1.0076], ["C", "2a", 0.2681, 0.7171, 0.7894], ["C", "2a", 0.2808, 0.6167, 0.9668], ["C", "2a", 0.3448, 0.9866, 0.3003], ["C", "2a", 0.3566, 0.0871, 0.4708], ["C", "2a", 0.4539, 0.0166, 0.4274], ["C", "2a", 0.4198, 0.2319, -0.0045], ["C", "2a", 0.474, 0.7599, 0.8757], ["C", "2a", 0.4858, 0.6616, 0.0504], ["H", "2a", 0.0122, 0.2656, 0.7435], ["H", "2a", 0.2129, 0.3558, 0.3951], ["H", "2a", 0.1016, 0.9237, 0.6031], ["H", "2a", -0.0119, 0.3673, 0.5473], ["H", "2a", 0.1028, 0.6713, 0.3004], ["H", "2a", 0.3046, 0.7492, 0.3823], ["H", "2a", 0.2581, 0.2656, 0.9307], ["H", "2a", 0.4245, 0.9315, 0.2684], ["H", "2a", 0.442, 0.1101, 0.5702], ["H", "2a", 0.3794, 0.4844, 0.507], ["H", "2a", 0.4252, 0.1405, 0.8493], ["H", "2a", 0.4494, 0.3147, 0.1592], ["O", "2a", 0.1582, 0.2298, 0.5549], ["O", "2a", 0.2519, 0.8158, 0.6233], ["Br", "2a", 0.1289, 0.9009, 0.0267], ["Br", "2a", 0.3061, 0.5084, 0.1883]], "relaxed_in": "r²SCAN+rVV10", "starting_structure": "a measured one from the Crystallography Open Database"}, "ground_state": {"method": "r²SCAN+rVV10", "program": "our DFT code", "energy_above_hull_meV_per_atom": 230, "magnetic_order": "none"}, "notes_on_the_results": {"notes": ["The remaining notes are on the crystal's structure and ground state.", "The crystal's relaxation moved far from the starting structure."]}, "run_times": {"this_property": ["Our DFT code, r²SCAN+rVV10 single point with density of states (68 atoms, 54 k-points, 312-point k-mesh for the density of states): 3.9 min on 16 vCPUs (AMD EPYC)."]}}